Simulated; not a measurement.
{"film": "ZrAl3", "face": "D0₂₃-ZrAl₃(110)", "precursor": "Zr(N(CH3)2)4", "co_reactants": ["Al(CH3)2Cl", "H2"], "about": "A calculated cycle of thermal atomic layer deposition (ALD), in growth on one face of the film itself, so it says nothing of nucleation on another material. Its values are calculated, and use a measurement only where they say so. The precursor and the process may never have been tried, and volatility wasn't calculated. * marks an adsorbed species, (g) a gas and (s) a solid. Formulas show which atoms are joined, and no multiple bonds.", "caveat": "In rev-vdW-DF2's tests of this slab with Cl, CO and an adatom, a finer k-mesh than the energies' moved an energy of adsorption by up to 0.03 eV (1.9%), a wider cell (where the site was the same) by 0.01 eV (0.7%), and more held layers by 0.05 eV (3.6%), where the percentages are of those energies' mean size. The film is taken to be this form of the crystal, though it may grow in another, or be amorphous.", "series": ["Thermal ALD on D0₂₃-ZrAl₃(110) with Al(CH3)2Cl and then H2, in which the metal's precursor changes", "Thermal ALD on D0₂₃-ZrAl₃(110) from Zr(N(CH3)2)4, in which the co-reactant changes", "Thermal ALD from Zr(N(CH3)2)4 and Al(CH3)2Cl and then H2, in which the film or its face changes"], "conditions": "Single Al(CH3)2Cl units are in equilibrium with larger molecules, which are taken to land as such units with no barrier.", "method": {"slab": "The slab was cut from the crystal at rev-vdW-DF2's lattice (a = 4.007, c = 17.296 Å), and is 8.6 Å thick, with its lowest 57% of atoms held and Al outermost. In rev-vdW-DF2 it had the lowest surface energy of 26 endings of 5 low-index faces that aren't polar, each in its smallest cell, at chemical potentials midway between those of the film's equilibria with its two neighbouring solids.", "dft": "Plane-wave PAW DFT in our DFT code. Each adsorbed fragment and each step was calculated alone on a slab about 11 to 14 Å wide. Learned potentials proposed poses and paths, and rev-vdW-DF2 gave the structures and the adsorbates' harmonic vibrations. r²SCAN+rVV10, optB88-vdW and RPBE are single points on those. optB88-vdW is close kin to rev-vdW-DF2, so their agreement shows little. RPBE has no dispersion, and can leave a molecule unbound on those structures, which acts as a false barrier to its landing, so its kinetics means little for bulky precursors.", "network": "The steps were listed by rule: the loss of each ligand, the scissions of small fragments, chosen transfers of H and of ligands, and the ways to volatile products. A step outside that list may be faster. A metal complex or silane that any of our cycles doses is taken only in the pose in which it lands, even where a step makes it on the face. Some have a form that is lower by 0.2 to about 2 eV, so such a step can be far too slow. A larger ligand breaks down only by the one or two routes that a rough search with the learned potential PET-MAD found easiest, and takes H in one order. That choice matters: for one Ru precursor, adding other cycles' carbon fragments cut the growth 7 to 600 times, and the precursor's own deposition thousands of times. The co-reactant by itself runs on all this cycle's steps, which depend on the precursor's ligands, so its own deposit, and whether growth counts as self-limited, can differ greatly between cycles on one face.", "rates": "Harmonic transition-state theory, on the adsorbates' own modes less a saddle's lowest, with those under 50 cm⁻¹ raised to that, and ideal gases with their full entropy. There's no tunnelling, and equivalent paths count once. Diffusion and a molecule's landing in its adsorbed state are assumed to have no barrier. An atom joins or leaves a solid, with no barrier, as a bare adatom. On a flat face a lone one usually lies well above the solid, so the last ligand may leave more easily at a real step or island. A metal atom can also do so with one of the face's O, as at a kink, and in a further run with one halogen. Either can give etching, which may or may not be real. Where DFT's layers of a compound film's own elements, or of Al or Zn, gather into islands, atoms also pass straight between those and the solids, which can speed etching as well as growth, though a step's values are a lone adatom's. Other atoms first have to leave theirs.", "simulation": "Our own mean-field rate equations, with 15 sites a nm² and nothing fitted to measurements, ran from the clean face for up to 100 cycles. Residues can go on building up for thousands, so even a growth that isn't marked as still changing may later fall, or stop. By-products never return, one with a metal, Si or B but no C or H leaves no faster than its vapour pressure in that functional allows (where it isn't also a reactant, and the calculated solids and 100 Pa of O2 can make it up; RPBE's is often many powers of ten above the others', and can give false etching), and the face keeps its structure. In a cycle, residues stay on top and block the face, and a solid that their chemical potentials favour is only noted. The precursor was also run by itself, on the steps that all its cycles on this face share, and once more with its metal's carbides, nitrides, oxides and phosphides free to grow and one atomic layer of the film within reach. Any carbon of its own can also become graphite, with no barrier, in a third such run, and in no other. In those three its own O, and its N except on a nitride, are crowded as its other fragments are. No other solid has a surface of its own, so the model can miss the growth of an oxide that ends a real window. The cycles ended sooner only where they repeated exactly, or were very slow to integrate. Any others are marked as still changing if their deposit varied by over 5% plus 0.005 atoms a nm² in the last 30, unless they swing. A swing's mean can depend on the time steps. The metal and each calculated compound of the film's two elements can grow, with no barrier to nucleation or to mixing, though a bare metal atom reaches a compound only through its pure solid, and one atomic layer of the earlier film can react in each cycle, or in the whole of a reactant's run by itself. Many windows rest on that depth. Bare foreign adatoms that are under 1e-20 a site name no solid, unless the face also holds islands of them, or bare carbon chains.", "crowding": "A fragment's binding weakens as in DFT's layers of it, or of one with the same two or more atoms other than H, and steeply beyond the densest, which a small cell can make too sharp for a large ligand. Any other, and NH3, is raised by the layer's spreading pressure times its van der Waals footprint, and if it's volatile by at most its binding. Any attraction in DFT's layers is left out, unless single atoms gather into islands. A gas with a calculated vapour pressure counts as volatile above 1e-4 Pa, a sharp switch that can itself start or stop the growth. Only this cycle's own layers lend their curves, so another cycle on this face may crowd the same fragment differently. A molecule that may lie on top of the layer takes almost no room, so one that evaporates slowly can pile up past a layer. A metal complex's saddle is raised as its reactants are, and any other by the mean of its two sides. There are no hydrogen bonds between unlike species, so NH3 and H2O are hindered too much. In 5678 of our rev-vdW-DF2 calculations of a fragment or a saddle in a layer of another, made after this rule was chosen, the mean rise was 0.52 eV, and 0.80 eV by this rule, whose mean error was 0.50 eV (77% of the rises' mean size). 40% of those layers were of O, CO, Cl or F, and 75% on pure metals. A full layer can jam, since a step's products need their whole size in it, which can give a false lack of growth. Growth can be very sensitive to those sizes: making one residue 7% smaller cut one cycle's a hundredfold, and giving fragments that differ only in H their own sizes, in place of one, moved some onsets by over 200 K, in several functionals alike. The model also assumes that H crowds only H, that bare metal atoms crowd only each other, that a co-reactant's own O, N, halogen, Si, B, Al or Zn species crowd only each other (but for O beside a halide or oxide precursor), and that all the rest crowd each other. In DFT's layers those groups do crowd each other. The assumption stands in for a real layer's defects and for reactions on top of it, so the groups' amounts can add up to more than a real face holds. One further run has a single group. Where a layer was calculated in two cells, and its lone fragment binds more strongly in the wider one than in the narrower, that gain is left out, as is any smaller repulsion."}, "checks_against_measurements": ["This model missed our pass mark against published processes (70% of each outcome right, and temperatures within 50 K, better than guessing their median and 75% in order). So did an earlier version, whose cases guided its changes. It ran at its own doses, on flat faces, and is fitted to no case, but wasn't built blind to any. Growth counted, self-limited or not, at any temperature that the paper tried, unless one foreign solid stayed favoured. The figures are rev-vdW-DF2's. Its new cases are too few for a pass. Of 6 processes that grew the metal, it grew it in 3, but all of those are just old cases with one more dose. In 6 that grew an oxide or a nitride, it grew no metal, but nothing else either. For 7 precursors, its temperatures of decomposition were a mean 219 K from the published ones (42% of the absolute temperature; +162 K with its sign), or 120 K (23%; +40 K) if their carbon can become graphite, against 85 K for guessing their median. Many of the published ones are only upper bounds, and one is disputed. On the old cases, which are no test of the changes, it grew the metal in 19 of the 24 that did (RPBE in 4, and rev-vdW-DF2 in 2 if every adsorbate crowds every other), and wrongly in 3 of the 11 that didn't. It was off by 78 K (16%; +58 K) in 18 lowest reported temperatures of growth, against 47 K for guessing, and by 267 K (50%; +255 K) in 8 of decomposition, or 126 K (24%; +37 K) with graphite, against 86 K. Temperatures outside 50 to 650 °C count as those ends, and without graphite 9 of the 15 precursors didn't decompose below 650 °C. Most of the processes that grew the metal burn the ligands of Ru, Rh or Ir, and none confirms the model's growth from a chloride, or of a silicide or an aluminide.", "The model also missed our pass mark on published processes for Co, Cu, Ni, Pt, W and four nitrides, with no silicide or aluminide among them. They were listed beforehand, but the model was then changed after runs on closely related cycles, and a few weren't calculated. In rev-vdW-DF2 it grew the metal in 13 of 15 that did (7 if every adsorbate crowds every other, and 4 in RPBE), though two of those were only a Cu precursor's own decomposition. The count stayed at 13 until more of nitrogen's steps were added, which made it 14, but that came after these results had been seen, so the gain is no test. It grew the metal in just 2 of 12 more that had been set aside as poorer tests. It grew a conducting nitride in 2 of 10 that did, and only from 450 °C. Of 28 that gave an oxide, another nitride or nothing, it wrongly grew the conductor in 11 (4 with that crowding), and nothing in 14. With O₂ or O₃ as the only co-reactant, all 12 processes of Co, Cu, Ni and W really gave oxides, but it gave the metal in 7. It was off by a mean 122 K (23% of the absolute temperature; +89 K with its sign) in 11 lowest reported temperatures of growth, most of all on the nitrides, against 79 K for guessing their median. In 11 temperatures of decomposition, many only bounds and none on Cu or Ni, it was off by 264 K (51%; +264 K), or 135 K (26%; +84 K) with graphite, against 66 K. Those figures count as 650 °C the 2 that didn't grow below that, and the 7 that didn't decompose (1 with graphite).", "Against the tabulated enthalpies of 26 whole reactions of 12 precursors (halides, carbonyls and RuO₄), for each molecule of precursor, the mean absolute error was 1.57 eV (47% of the mean size) in rev-vdW-DF2, 1.59 (47%) in r²SCAN+rVV10, 1.94 (57%) in optB88-vdW and 1.76 (52%) in RPBE. Every one was too far uphill in every method, so the methods' spread doesn't show this error. VASP repeated three of them in all but RPBE, and was a further 0.05 to 0.36 eV uphill (2% to 13% of the error). In rev-vdW-DF2, 93 differences between them of over 0.3 eV (5.1 on average) were 15% off, and 95% had the right sign. So rev-vdW-DF2 missed our pass mark (0.5 eV and 15%). For 3 that burn two precursors' ligands, the mean absolute error was 5.53 eV (8.9% of the mean size) in rev-vdW-DF2, 4.46 (7.1%) in r²SCAN+rVV10, 5.67 (9.1%) in optB88-vdW and 4.88 (7.8%) in RPBE. So rev-vdW-DF2 missed our pass mark (the same).", "Against 15 barriers of small molecules on Ru, Rh, Ir and NiAl, derived from measurements (three are those of functionals that match molecular beams, one of them RPBE), the mean absolute error was 0.41 eV (46% of the mean size) in rev-vdW-DF2, 0.50 (55%) in r²SCAN+rVV10, 0.35 (39%) in optB88-vdW and 0.16 (18%) in RPBE. On average rev-vdW-DF2 put the 7 from the gas 0.56 eV (77%) too low, the 5 splittings on the surface 0.29 eV (31%) too low and the 3 recombinations 0.28 eV (22%) too high. In rev-vdW-DF2, 29 differences between them of over 0.2 eV (0.87 on average) were 58% off, and 86% had the right sign. So rev-vdW-DF2 missed our pass mark (0.2 eV and 25%, with differences under 50% off and 85% right in sign). RPBE met it. Trends between faces are barely tested. No measured case had a halogen, a precursor or a large ligand, or was on Mo or a silicide.", "Against 9 binding energies of H, O and small molecules on Ru, Rh and Ir, derived from measurements, the mean absolute error was 0.33 eV (29% of the mean size) in rev-vdW-DF2, 0.49 (43%) in r²SCAN+rVV10, 0.33 (29%) in optB88-vdW and 0.29 (25%) in RPBE. In rev-vdW-DF2, all of them were too strong. RPBE's error is mostly that of NH₃ and two alkanes, which it binds too weakly or not at all. So rev-vdW-DF2 missed our pass mark (0.2 eV and 25%, with differences under 50% off and 85% right in sign). Trends between faces are barely tested. No measured case had a halogen, a precursor or a large ligand, or was on Mo or a compound."], "this_network": {"fragments": 80, "steps": {"with a saddle": 123, "with no saddle on their lowest proposed path": 3, "with an estimated top": 1, "dropped, since a fragment of theirs falls apart by itself": 1}, "layers": 17}, "how_steps_are_given": "All are for the bare face, and count from reactants that lie apart, so crowding changes them. A rate is the constant times each reactant's coverage, and a landing's is for one site at its dose's pressure. The lists of fastest steps rank only scissions, chosen transfers and desorption, and not additions or most other reverse steps, which may be faster.", "cycle": {"simulation": "rev-vdW-DF2's at 250 °C", "outcome": "unlimited growth, with solid ZrC favoured; the precursor by itself deposits more if its residues can form ZrC", "its last cycle's balance for each Zr atom, to two figures, without traces but with side reactions, which an endless supply of gas can make huge": "2.5 Zr(N(CH3)2)4(g) + 170000 [Al(CH3)2Cl]2(g) + 1.9e+06 Al(CH3)2Cl(g) → 0.76 ZrAl2(s) + 0.23 ZrAl3(s) + 5.4 Al(N(CH3)2)(CH3)2(g) + 1.5 ZrCl4(g) + 1.1e+06 Al(CH3)3(g) + 4.7 AlH(CH3)2(g) + 1.1e+06 Al(CH3)Cl2(g) + 88 AlCl3(g) + 4.4 CH3NCH2(g) + 0.45 C2H4(g) + 4.8 C2H2(g) + 10 H2(g) + 0.24 CH3(g) + 0.072 CH4(g)", "route": "One closed route along that cycle's net flows, for one unit of ZrAl2. Others run beside it, so its net reaction needn't be the balance. By rev-vdW-DF2's free energies, about 1e-3 Pa of each by-product would stop it, and the model lets none build up. On balance this route takes up no H2.", "net": {"reaction": "Zr(N(CH3)2)4(g) + 3/2 [Al(CH3)2Cl]2(g) → ZrAl2(s) + AlCl3(g) + 4 CH3NCH2(g) + 2 H2(g) + 6 CH3(g)", "electronic energy, and free energy at 200, 300 and 400 °C with each gas at 1 bar, in eV": {"rev-vdW-DF2": [18.18, 9.9, 8.44, 6.99], "r²SCAN+rVV10": [17.78, 9.5, 8.04, 6.59], "optB88-vdW": [18.47, 10.19, 8.73, 7.28], "RPBE": [16.04, 7.76, 6.3, 4.86]}}, "doses": [{"dose": "Zr(N(CH3)2)4", "sum": "2 ZrAl3(s) + Zr(N(CH3)2)4(g) → 3 ZrAl2(s) + 4 CH3NCH2(g) + 2 H2(g)", "steps": [{"step": "Zr(N(CH3)2)4(g) → Zr(N(CH3)2)4*", "rev-vdW-DF2": [-2.56, 0.0, 3.7, 3.7, 3.6], "r²SCAN+rVV10": [-2.82, 0.0, 3.7, 3.7, 3.6], "optB88-vdW": [-2.67, 0.0, 3.7, 3.7, 3.6], "RPBE": [-0.17, 0.0, -6.2, -6.2, -6.2]}, {"step": "Zr(N(CH3)2)4* → Zr(N(CH3)2)3* + N(CH3)2*", "rev-vdW-DF2": [-1.14, 0.17, 11.1, 11.4, 11.6], "r²SCAN+rVV10": [-1.2, 0.13, 11.5, 11.7, 11.9], "optB88-vdW": [-1.04, 0.21, 10.6, 11.0, 11.2], "RPBE": [-1.29, 0.27, 10.0, 10.5, 10.8], "bonds_at_the_saddle": "Zr–N 3.24 Å", "log10_prefactor": 12.9}, {"step": "Zr(N(CH3)2)3* → Zr(N(CH3)2)2* + N(CH3)2*", "rev-vdW-DF2": [-0.53, 0.94, 2.6, 4.4, 5.6], "r²SCAN+rVV10": [-0.56, 1.09, 1.1, 3.1, 4.5], "optB88-vdW": [-0.48, 0.92, 2.9, 4.6, 5.8], "RPBE": [-0.57, 0.95, 2.6, 4.3, 5.5], "bonds_at_the_saddle": "Zr–N 3.39 Å", "log10_prefactor": 12.6}, {"step": "Zr(N(CH3)2)2* → Zr(CH3NCH2)(N(CH3)2)* + H*", "rev-vdW-DF2": [0.0, 0.55, 8.4, 9.2, 9.7], "r²SCAN+rVV10": [0.0, 0.59, 7.9, 8.8, 9.4], "optB88-vdW": [0.04, 0.6, 7.8, 8.7, 9.3], "RPBE": [0.16, 0.62, 7.6, 8.5, 9.1], "bonds_at_the_saddle": "C–H 1.63 Å", "log10_prefactor": 14.0}, {"step": "Zr(CH3NCH2)(N(CH3)2)* → Zr(N(CH3)2)* + CH3NCH2*", "rev-vdW-DF2": [0.96, 1.47, -1.5, 1.3, 3.2], "r²SCAN+rVV10": [1.08, 1.62, -3.0, 0.0, 2.1], "optB88-vdW": [0.91, 1.38, -0.5, 2.1, 3.9], "RPBE": [0.66, 1.01, 3.5, 5.4, 6.7], "bonds_at_the_saddle": "Zr–N 3.49 Å", "log10_prefactor": 14.2}, {"step": "Zr(N(CH3)2)* → Zr* + N(CH3)2*", "rev-vdW-DF2": [-0.05, 0.97, 1.9, 3.6, 4.9], "r²SCAN+rVV10": [-0.09, 1.06, 0.9, 2.9, 4.2], "optB88-vdW": [-0.04, 0.96, 2.0, 3.7, 4.9], "RPBE": [0.25, 1.26, -1.2, 1.1, 2.7], "bonds_at_the_saddle": "Zr–C 3.46 Å", "log10_prefactor": 12.2}, {"step": "N(CH3)2* → CH3NCH2* + H*", "times": "3", "rev-vdW-DF2": [0.98, 1.55, -1.7, 1.0, 2.8], "r²SCAN+rVV10": [1.07, 1.67, -3.0, -0.1, 1.9], "optB88-vdW": [0.95, 1.49, -1.1, 1.4, 3.3], "RPBE": [1.18, 1.46, -0.7, 1.8, 3.5], "bonds_at_the_saddle": "C–H 2.05 Å", "log10_prefactor": 14.6}, {"step": "CH3NCH2* → CH3NCH2(g)", "times": "4", "rev-vdW-DF2": [1.59, 1.59, 1.7, 4.6, 6.5], "r²SCAN+rVV10": [1.68, 1.68, 0.8, 3.8, 5.9], "optB88-vdW": [1.64, 1.64, 1.2, 4.1, 6.2], "RPBE": [0.67, 0.67, 11.6, 12.7, 13.1], "log10_prefactor": 18.6}, {"step": "2 H* → H2*", "times": "2", "note": "Its top is the highest of several saddles.", "rev-vdW-DF2": [0.5, 1.0, 2.9, 4.7, 6.0], "r²SCAN+rVV10": [0.6, 1.1, 1.8, 3.8, 5.2], "optB88-vdW": [0.48, 1.07, 2.1, 4.1, 5.5], "RPBE": [0.38, 1.03, 2.6, 4.5, 5.8], "bonds_at_the_saddle": "H–H 1.08 Å", "log10_prefactor": 13.5}, {"step": "H2* → H2(g)", "times": "2", "rev-vdW-DF2": [0.06, 0.06, 11.4, 11.4, 11.3], "r²SCAN+rVV10": [0.05, 0.05, 11.5, 11.4, 11.4], "optB88-vdW": [0.07, 0.07, 11.3, 11.3, 11.2], "RPBE": [-0.01, 0.0, 12.1, 11.9, 11.8], "log10_prefactor": 11.9}, {"step": "Zr* → Zr(s)", "reaction_energy_eV": {"rev-vdW-DF2": -0.55, "r²SCAN+rVV10": -0.43, "optB88-vdW": -0.56, "RPBE": -0.34}}, {"step": "ZrAl3(s) → ZrAl2(s) + Al*", "times": "3", "reaction_energy_eV": {"rev-vdW-DF2": 0.38, "r²SCAN+rVV10": 0.33, "optB88-vdW": 0.37, "RPBE": 0.32}}, {"step": "1/3 Zr(s) + Al* → 1/3 ZrAl3(s)", "times": "3", "reaction_energy_eV": {"rev-vdW-DF2": -0.68, "r²SCAN+rVV10": -0.76, "optB88-vdW": -0.66, "RPBE": -0.64}}]}, {"dose": "Al(CH3)2Cl", "sum": "2 ZrAl2(s) + 3/2 [Al(CH3)2Cl]2(g) → 2 ZrAl3(s) + AlCl3(g) + 6 CH3(g)", "steps": [{"step": "[Al(CH3)2Cl]2(g) → 2 Al(CH3)2Cl*", "times": "3/2", "rev-vdW-DF2": [-1.64, 0.0, 4.4, 2.6, 1.0], "r²SCAN+rVV10": [-1.8, 0.0, 4.7, 3.8, 2.2], "optB88-vdW": [-1.51, 0.0, 4.5, 3.0, 1.4], "RPBE": [-0.26, 0.0, -1.4, -3.3, -4.6]}, {"step": "Al(CH3)2Cl* → Al(CH3)Cl* + CH3*", "times": "3", "note": "Its lowest proposed path had no saddle. Any further barrier is the height of a pose on that path over the lowest one.", "rev-vdW-DF2": [-0.04, 0.0, 13.0, 13.1, 13.1], "r²SCAN+rVV10": [0.04, 0.04, 13.0, 13.1, 13.0], "optB88-vdW": [-0.05, 0.0, 13.0, 13.1, 13.1], "RPBE": [-0.2, 0.0, 13.0, 13.1, 13.1], "log10_prefactor": 13.1}, {"step": "CH3* → CH3(g)", "times": "6", "rev-vdW-DF2": [2.19, 2.19, -6.6, -2.8, -0.2], "r²SCAN+rVV10": [2.03, 2.03, -5.0, -1.5, 1.0], "optB88-vdW": [2.19, 2.19, -6.7, -2.8, -0.2], "RPBE": [1.84, 1.84, -3.0, 0.2, 2.4], "log10_prefactor": 16.4}, {"step": "Al(CH3)Cl2* → AlCl2* + CH3*", "times": "3", "rev-vdW-DF2": [0.34, 0.34, 8.9, 9.5, 9.9], "r²SCAN+rVV10": [0.4, 0.4, 9.1, 9.6, 10.0], "optB88-vdW": [0.34, 0.34, 8.7, 9.3, 9.7], "RPBE": [0.23, 0.34, 8.6, 9.3, 9.7], "bonds_at_the_saddle": "Al–C 2.47 Å", "log10_prefactor": 12.4}, {"step": "AlCl2* → AlCl* + Cl*", "times": "2", "rev-vdW-DF2": [0.1, 0.26, 9.9, 10.4, 10.7], "r²SCAN+rVV10": [0.02, 0.29, 9.6, 10.2, 10.6], "optB88-vdW": [0.12, 0.26, 9.9, 10.4, 10.7], "RPBE": [0.02, 0.23, 10.2, 10.7, 11.0], "bonds_at_the_saddle": "Al–Cl 3.08 Å", "log10_prefactor": 12.7}, {"step": "AlCl* → Al* + Cl*", "times": "2", "rev-vdW-DF2": [-0.34, 0.27, 9.5, 10.0, 10.3], "r²SCAN+rVV10": [-0.29, 0.42, 7.9, 8.7, 9.2], "optB88-vdW": [-0.33, 0.27, 9.5, 10.0, 10.3], "RPBE": [-0.24, 0.37, 8.5, 9.1, 9.6], "bonds_at_the_saddle": "Al–Cl 2.81 Å", "log10_prefactor": 12.4}, {"step": "Al(CH3)Cl* + Cl* → Al(CH3)Cl2*", "times": "3", "rev-vdW-DF2": [0.0, 0.13, 11.2, 11.4, 11.6], "r²SCAN+rVV10": [-0.01, 0.15, 10.9, 11.2, 11.4], "optB88-vdW": [-0.04, 0.1, 11.5, 11.7, 11.8], "RPBE": [0.07, 0.18, 10.6, 10.9, 11.2], "bonds_at_the_saddle": "Al–Cl 3.16 Å", "log10_prefactor": 12.5}, {"step": "AlCl2* + Cl* → AlCl3*", "rev-vdW-DF2": [0.02, 0.16, 10.7, 11.0, 11.2], "r²SCAN+rVV10": [-0.03, 0.16, 10.6, 10.9, 11.1], "optB88-vdW": [-0.02, 0.15, 10.8, 11.1, 11.3], "RPBE": [0.08, 0.23, 9.9, 10.3, 10.6], "bonds_at_the_saddle": "Al–Cl 2.97 Å", "log10_prefactor": 12.4}, {"step": "AlCl3* → AlCl3(g)", "rev-vdW-DF2": [2.21, 2.21, -6.4, -2.5, 0.3], "r²SCAN+rVV10": [2.31, 2.31, -7.4, -3.3, -0.4], "optB88-vdW": [2.2, 2.2, -6.2, -2.3, 0.4], "RPBE": [1.38, 1.38, 2.5, 4.9, 6.5], "log10_prefactor": 17.0}, {"step": "ZrAl2(s) + Al* → ZrAl3(s)", "times": "2", "reaction_energy_eV": {"rev-vdW-DF2": -0.38, "r²SCAN+rVV10": -0.33, "optB88-vdW": -0.37, "RPBE": -0.32}}]}]}, "competing_reactions": {"fastest_steps_of_each_reactant_and_ligand": {"Zr(N(CH3)2)4*": [{"step": "Zr(N(CH3)2)4* → Zr(N(CH3)2)3* + N(CH3)2*", "values": "as above"}, {"step": "Zr(N(CH3)2)4* → Zr(CH3NCH2)(N(CH3)2)3* + H*", "rev-vdW-DF2": [-0.27, 0.78, 6.2, 7.4, 8.2], "r²SCAN+rVV10": [-0.31, 0.86, 5.3, 6.7, 7.6], "optB88-vdW": [-0.25, 0.83, 5.7, 7.0, 7.9], "RPBE": [-0.15, 0.92, 4.7, 6.2, 7.2], "bonds_at_the_saddle": "C–H 1.61 Å", "log10_prefactor": 14.3}, {"step": "Zr(N(CH3)2)4* + H* → Zr(N(CH3)2)3* + HN(CH3)2*", "rev-vdW-DF2": [-0.47, 1.24, 0.7, 2.9, 4.5], "r²SCAN+rVV10": [-0.53, 1.3, 0.1, 2.4, 4.1], "optB88-vdW": [-0.34, 1.36, -0.6, 1.9, 3.6], "RPBE": [-0.83, 1.3, 0.0, 2.4, 4.0], "bonds_at_the_saddle": "Zr–N 4.00 Å, N–H 1.51 Å", "log10_prefactor": 13.8}, {"step": "Zr(N(CH3)2)4* → Zr(N(CH3)2)4(g)", "rev-vdW-DF2": [2.56, 2.56, -2.6, 1.9, 5.0], "r²SCAN+rVV10": [2.82, 2.82, -5.3, -0.3, 3.2], "optB88-vdW": [2.67, 2.67, -3.8, 0.9, 4.2], "RPBE": [0.17, 0.17, 13.0, 13.1, 13.1], "log10_prefactor": 24.5}], "Al(CH3)2Cl*": [{"step": "Al(CH3)2Cl* → Al(CH3)Cl* + CH3*", "values": "as above"}, {"step": "Al(CH3)2Cl* → Al(CH3)2* + Cl*", "rev-vdW-DF2": [0.02, 0.11, 11.6, 11.8, 11.9], "r²SCAN+rVV10": [0.04, 0.15, 11.2, 11.5, 11.6], "optB88-vdW": [0.05, 0.12, 11.5, 11.7, 11.9], "RPBE": [-0.06, 0.08, 11.8, 12.0, 12.1], "bonds_at_the_saddle": "Al–Cl 3.08 Å", "log10_prefactor": 12.7}, {"step": "Al(CH3)2Cl* → Al(CH3)2Cl(g)", "rev-vdW-DF2": [1.46, 1.46, 3.0, 5.5, 7.3], "r²SCAN+rVV10": [1.62, 1.62, 1.3, 4.1, 6.1], "optB88-vdW": [1.42, 1.42, 3.4, 5.8, 7.6], "RPBE": [0.6, 0.6, 12.1, 13.1, 13.1], "log10_prefactor": 18.3}], "H2*": [{"step": "H2* → H2(g)", "values": "as above"}, {"step": "H2* → 2 H*", "note": "Its top is the highest of several saddles.", "rev-vdW-DF2": [-0.5, 0.49, 5.4, 6.1, 6.6], "r²SCAN+rVV10": [-0.6, 0.51, 5.2, 6.0, 6.5], "optB88-vdW": [-0.48, 0.59, 4.4, 5.3, 5.9], "RPBE": [-0.38, 0.65, 3.7, 4.7, 5.4], "bonds_at_the_saddle": "H–H 1.08 Å", "log10_prefactor": 10.4}], "N(CH3)2*": [{"step": "N(CH3)2* → CH3NCH2* + H*", "values": "as above"}, {"step": "N(CH3)2* → CH3N* + CH3*", "rev-vdW-DF2": [-0.1, 2.13, -7.3, -3.5, -0.8], "r²SCAN+rVV10": [-0.07, 2.31, -9.1, -5.0, -2.1], "optB88-vdW": [-0.21, 2.08, -6.7, -3.0, -0.4], "RPBE": [-0.07, 2.15, -7.4, -3.6, -0.9], "bonds_at_the_saddle": "N–C 2.25 Å", "log10_prefactor": 15.3}], "CH3*": [{"step": "CH3* → CH2* + H*", "rev-vdW-DF2": [-0.19, 1.27, -0.1, 2.0, 3.5], "r²SCAN+rVV10": [-0.21, 1.28, -0.2, 1.9, 3.4], "optB88-vdW": [-0.19, 1.35, -0.9, 1.3, 2.9], "RPBE": [-0.04, 1.44, -1.8, 0.6, 2.3], "bonds_at_the_saddle": "C–H 1.62 Å", "log10_prefactor": 13.2}, {"step": "CH3* → CH3(g)", "values": "as above"}]}, "the_precursor_alone": {"gases_given_off_less_taken_up_per_nm2": {"CH3NCH2(g)": 830, "H2(g)": 430, "Zr(N(CH3)2)4(g)": -210, "C2H2(g)": 6.2, "HCN(g)": 0.65, "C2H4(g)": 0.25, "HN(CH3)2(g)": 0.11}, "left_on_each_nm2": {"N*": 7.1, "Zr*": 1.2, "C*": 0.89, "C2*": 0.54}, "one_of_its_routes": "Zr(N(CH3)2)4(g) → Zr(s) + 4 CH3NCH2(g) + 2 H2(g)", "steps": [{"step": "Zr(N(CH3)2)4(g) → Zr(N(CH3)2)4*", "values": "as above"}, {"step": "Zr(N(CH3)2)4* → Zr(N(CH3)2)3* + N(CH3)2*", "values": "as above"}, {"step": "Zr(N(CH3)2)3* → Zr(N(CH3)2)2* + N(CH3)2*", "values": "as above"}, {"step": "Zr(N(CH3)2)2* → Zr(CH3NCH2)(N(CH3)2)* + H*", "values": "as above"}, {"step": "Zr(CH3NCH2)(N(CH3)2)* → Zr(N(CH3)2)* + CH3NCH2*", "values": "as above"}, {"step": "Zr(N(CH3)2)* → Zr* + N(CH3)2*", "values": "as above"}, {"step": "N(CH3)2* → CH3NCH2* + H*", "times": "3", "values": "as above"}, {"step": "CH3NCH2* → CH3NCH2(g)", "times": "4", "values": "as above"}, {"step": "2 H* → H2*", "times": "2", "values": "as above"}, {"step": "H2* → H2(g)", "times": "2", "values": "as above"}, {"step": "Zr* → Zr(s)", "values": "as above"}]}, "by_thermodynamics": {"Zr(N(CH3)2)4": {"reaction": "40/13 ZrAl3(s) + Zr(N(CH3)2)4(g) → 17/13 Al4C3(s) + 4 AlN(s) + 53/13 ZrC(s) + 12 H2(g)", "electronic energy, and free energy at 200, 300 and 400 °C with each gas at 1 bar, in eV": {"rev-vdW-DF2": [-10.34, -18.18, -19.25, -20.35], "r²SCAN+rVV10": [-10.88, -18.72, -19.79, -20.89], "optB88-vdW": [-12.06, -19.9, -20.97, -22.07], "RPBE": [-5.48, -13.32, -14.39, -15.49]}}, "Al(CH3)2Cl": {"reaction": "6/13 ZrAl3(s) + Al(CH3)2Cl(g) → 0.5128 Al4C3(s) + 1/3 AlCl3(s) + 6/13 ZrC(s) + 3 H2(g)", "electronic energy, and free energy at 200, 300 and 400 °C with each gas at 1 bar, in eV": {"rev-vdW-DF2": [-0.19, -1.27, -1.38, -1.51], "r²SCAN+rVV10": [-0.2, -1.28, -1.39, -1.52], "optB88-vdW": [-0.44, -1.51, -1.63, -1.75], "RPBE": [1.14, 0.07, -0.05, -0.17]}}, "H2": "none"}, "decomposition_in_the_gas": {"method": "Single points in Gaussian bases in our DFT code, on PBE0-D3(BJ) structures, for the single steps that a search with the learned potential OrbMol-v2 found likeliest. Saddles have transition-state theory's rates, and bonds that break without one a ceiling, from rejoining at every collision. Surfaces, chains and routes of several steps aren't counted, and can be far faster. Against 5 measured rates of silanes' and aluminium alkyls' eliminations at high pressure, the rates were off by a mean factor of 18.1 in ωB97M-V, 19.8 in PBE0-D3(BJ) and 86.0 in r²SCAN-D4. So ωB97M-V missed our pass mark (tenfold, with differences under 50% off and 85% right in sign). No transition metal's rate was checked, nor the slowing at low pressure. These rates aren't in the simulation.", "Zr(N(CH3)2)4": {"fastest_at_400_°C": "Zr(N(CH3)2)4 → Zr(CH3NCH2)(N(CH3)2)2 + HN(CH3)2", "log10 of the calculated channels' forward rate per second at 200, 300 and 400 °C": {"ωB97M-V": [-5.9, -2.2, 0.6], "PBE0-D3(BJ)": [-6.7, -2.3, 0.8], "r²SCAN-D4": [-6.7, -2.6, 0.5], "ωB97M(2)": [-6.3, -2.5, 0.5]}}, "Al(CH3)2Cl": {"fastest_at_400_°C": "Al(CH3)2Cl → Al(CH3)Cl + CH3", "doubts": ["Some of these results are doubtful; see the notes after them."], "log10 of a ceiling on the calculated channels' forward rate per second at 200, 300 and 400 °C": {"ωB97M-V": [-21.8, -14.8, -9.9], "PBE0-D3(BJ)": [-19.4, -12.7, -8.2], "r²SCAN-D4": [-18.0, -11.5, -7.2], "ωB97M(2)": [-21.3, -14.4, -9.6], "CCSD(T)": [-20.6, -13.8, -9.1]}, "notes_on_the_results": {"doubts": ["The splitting of Al2(CH3)4Cl2 isn't counted as decomposition. The total lacks their reactions with each other, and the oligomers' own channels."]}}, "H2": {"fastest_at_400_°C": "H2 → 2 H", "log10 of a ceiling on the calculated channels' forward rate per second at 200, 300 and 400 °C": {"ωB97M-V": [-39.8, -31.6, -25.8], "PBE0-D3(BJ)": [-38.0, -30.1, -24.5], "r²SCAN-D4": [-39.4, -31.3, -25.6], "ωB97M(2)": [-39.8, -31.6, -25.8], "CCSD(T)": [-40.2, -31.9, -26.1]}}}}, "simulated_growth": {"about": "Simulated every 25 °C. Growth is the metal's atoms a nm² in the last cycle, and counts from 0.15. That deposit may then still be changing, by tenfold or more. What one reactant deposits otherwise is named at about that share, and etching is a net loss of the metal. Such rates assume an endless supply of gas. Self-limited growth needn't be saturated, since the cycle may clear the residues that stop a reactant by itself. A window is where growth is self-limited, the metal's share of the deposit is within 9 at.% of the film's, the precursor doesn't go on depositing with its residues, and no foreign solid is named. One is named only if it's favoured at the end of every dose (in unlimited growth, of the precursor's), among the elements and the incomplete set of compounds, nearly all binary, that were calculated. The face also has to hold over one atom a nm² of each of its foreign elements, even if only in whole ligands, so a solid may be favoured within a window too. Of several, the one that gains most for each of its atoms is named, though another may be more stable. The precursor's part of a deposit is its metal, and that co-reactant's is all the rest. A rise from one length to the next is steep if each usual dose's length adds over 0.15 atoms a nm², and over a quarter of the usual growth. Growth doesn't count as self-limited where that part passes 45 atoms a nm² (80 for the precursor on a metal, with a co-reactant of Si or B, or with one of Al or Zn where the precursor alone deposits under 0.15) with or after a steep rise, even if it then levels off. Where the hundredfold dose gave under 45, but over 13.5 and over 22.5 times the usual growth, a dose 1,000 times as long was run too, which counts only if its own rise is steep. All those runs start from the clean face, which a longer dose can poison sooner, so a rise can be missed. All four functionals put every checked deposition from a halide, a carbonyl or RuO4 too far uphill, by about half of its enthalpy's mean size, so a lack of growth, or etching, may be false even where they agree.", "doubt": "Any metal from the precursor by itself grows at this compound face's rates, though it would soon cover the face, so such growth may be false. The precursor's carbon has no sink in the model's main runs, so any that stays shuts the face, and limits the growth by assumption. A lack of deposition by the precursor alone, or a window's upper end, is therefore no sign that it's stable. In the other limit, if its carbon can also become graphite with no barrier, which may be too easy, the precursor alone first goes on depositing at 225 °C in rev-vdW-DF2. Near or below the simulated amounts of N*, DFT's layers rebuild the face or react, so their saturation is unsure, and a real face may go on reacting.", "rev-vdW-DF2": {"Zr in a cycle": [0, 0, 0, 0.16, 1.4, 21, 76], "Al in a cycle": [0, 0.0057, 0.0058, 0.36, 3.6, 64, 230], "Zr from the precursor alone, with no sink for its carbon": [0, 0, 0.046, 0.068, 1.1, 6.4, 23], "the same if its residues can form solids": [0, 0, 0.059, 0.17, 17, 170, 550], "Zr from the precursor alone, if its residues can form solids, and its carbon graphite, with no barrier": [0, 0, 0.09, 0.83, 21, 200, 1200], "still_changing_in_the_last_cycle": "100, 175 and 650 °C", "C left in broken ligands by its first dose": [1.9, 1.9, 1.7, 5.1, 5.5, 5.5, 2.0], "at_225_°C_where_the_cycles_give_no_growth": {"left_on_each_nm2": {"C2H2*": 4.7, "Cl*": 2.1, "CH2*": 1.0, "N*": 1.0}, "most_limiting_step": "C2H2* → C2H2(g), in the dose and purge of H2. Its barrier on the bare face is 2.53 eV. Made ten times faster both ways, it raises the growth a few cycles later from 0.016 to 0.077, the most of 29 tried that pile up no residue."}}, "r²SCAN+rVV10": {"°C": [100, 150, 200, 250, 300, 350, 400], "Zr in a cycle": [0, 0.0057, 0.019, 0.025, 0.16, 1.2, 16], "Al in a cycle": [-0.0053, 0.011, 0.043, 0.076, 0.49, 4.9, 71], "Zr from the precursor alone, with no sink for its carbon": [0, 0, 0, 0.072, 0.12, 0.074, 1.6], "the same if its residues can form solids": [0, 0, 0, 0.09, 0.32, 3.9, 130], "Zr from the precursor alone, if its residues can form solids, and its carbon graphite, with no barrier": [0, 0, 0, 0.1, 0.25, 15, 130], "atoms from Al(CH3)2Cl alone, in one dose after a long exposure of the clean face": [0, 0, 0, 0.0058, 0.37, 4.0, 35], "still_changing_in_the_last_cycle": "200 and 350 °C", "C left in broken ligands by its first dose": [0.18, 2.0, 2.5, 2.1, 5.2, 5.7, 5.5], "at_275_°C_where_the_cycles_give_no_growth": {"left_on_each_nm2": {"C2H2*": 6.0, "Cl*": 1.9, "Al*": 1.9, "N*": 0.8}, "most_limiting_step": "CH2CH* + H* → C2H4*, in the dose and purge of H2. Its barrier on the bare face is 1.04 eV. Made ten times faster both ways, it raises the growth a few cycles later from 0.045 to 0.27, the most of 25 tried that pile up no residue."}}, "optB88-vdW": {"°C": [100, 150, 200, 250, 300, 350, 400], "Zr in a cycle": [0, 0, -0.016, 0.094, 2.0, 33, 56], "Al in a cycle": [0, 0, -0.048, 0.2, 4.5, 73, 140], "Zr from the precursor alone, with no sink for its carbon": [0, 0, 0.039, 0.44, 7.5, 1.2, 5.5], "the same if its residues can form solids": [0, 0, 0.058, 0.72, 120, 520, 1200], "Zr from the precursor alone, if its residues can form solids, and its carbon graphite, with no barrier": [0, 0, 0.077, 6.7, 130, 750, 2900], "atoms a nm² in a cycle with longer doses of Zr(N(CH3)2)4": {"325 °C": {"times as long": [1, 10, 100], "Zr": [11, 65, 200], "Al": [24, 130, 410]}}, "still_changing_in_the_last_cycle": "150 °C", "C left in broken ligands by its first dose": [1.5, 1.5, 2.8, 5.1, 5.0, 5.5, 2.4], "at_250_°C_where_the_cycles_give_no_growth": {"left_on_each_nm2": {"CH2*": 3.8, "N*": 2.6, "Cl*": 2.5, "C2H2*": 1.3}, "most_limiting_step": "Zr(CH3NCH2)(N(CH3)2)* → Zr(N(CH3)2)* + CH3NCH2*, in the dose and purge of Zr(N(CH3)2)4. Its barrier on the bare face is 1.38 eV. Made ten times faster both ways, it raises the growth a few cycles later from 0.094 to 0.52, the most of 35 tried that pile up no residue."}}, "RPBE": {"°C": [100, 150, 200, 250, 300, 350, 400], "Zr in a cycle": [0, 0, -0.056, -0.14, -0.35, -0.031, 0], "Al in a cycle": [0, -0.025, -0.17, -0.41, -1.1, -0.092, 0], "Zr from the precursor alone, with no sink for its carbon": [0, 0, 0, 0, 0, 0, 0], "Zr from the precursor alone, if its residues can form solids, and its carbon graphite, with no barrier": [0, 0, 0, 0, 0, 0, 0], "atoms from Al(CH3)2Cl alone, in one dose after a long exposure of the clean face": [0, 0, -0.03, 0, 0, 35, 220], "still_changing_in_the_last_cycle": "175 °C", "where_the_film_loses_almost_only_Al,_which_can't_last": "125 to 150 °C", "C left in broken ligands by its first dose": [0, 0, 0, 0, 0, 0, 0], "at_400_°C_where_the_cycles_give_no_growth": {"left_on_each_nm2": {"Al*": 2.1}}}, "rev-vdW-DF2, if every adsorbate crowds every other": {"50 to 175 °C": "no growth of ZrAl3, with solid ZrN favoured", "200 to 275 °C": "no growth of ZrAl3, with solid ZrC favoured", "300 °C": "no growth of ZrAl3, with solid ZrC favoured; the precursor by itself deposits more if its residues can form ZrC", "325 °C": "unlimited growth, with solid ZrC favoured; the precursor by itself deposits more if its residues can form ZrC", "350 °C": "unlimited growth, with solid ZrN favoured; the precursor by itself deposits more if its residues can form ZrC", "375 to 400 °C": "unlimited growth, with solid ZrN favoured; a dose converts or removes nearly all of the main solid within reach, so the amounts may depend on that assumed depth; the precursor by itself deposits more if its residues can form ZrC", "425 to 450 °C": "unlimited growth, with solid ZrN favoured; a dose converts or removes nearly all of the main solid within reach, so the amounts may depend on that assumed depth; the precursor by itself deposits more if its residues can form ZrN", "475 °C": "unlimited growth, with solid ZrN favoured; the precursor by itself deposits more if its residues can form ZrN", "500 to 525 °C": "unlimited growth, with solid ZrN favoured; the precursor by itself deposits more if its residues can form ZrC", "550 to 650 °C": "unlimited growth, with solid ZrN favoured; the precursor by itself deposits more if its residues can form Zr3N4"}, "rev-vdW-DF2, if a metal atom can join or leave the film with one halogen, as at a kink": {"50 °C": "no growth of ZrAl3, with solid ZrN favoured", "75 to 175 °C": "no growth of ZrAl3, with solid AlN favoured", "200 °C": "no growth of ZrAl3, with solid C favoured", "225 °C": "no growth of ZrAl3, with solid AlN favoured", "250 °C": "no growth of ZrAl3, with solid AlN favoured; the precursor by itself deposits more if its residues can form ZrC", "275 to 325 °C": "unlimited growth, with solid ZrC favoured; the precursor by itself deposits more if its residues can form ZrC", "350 to 400 °C": "unlimited growth, with solid ZrC favoured; a dose converts or removes nearly all of the main solid within reach, so the amounts may depend on that assumed depth; the precursor by itself deposits more if its residues can form ZrC", "425 °C": "unlimited growth, with solid ZrN favoured; a dose converts or removes nearly all of the main solid within reach, so the amounts may depend on that assumed depth; the precursor by itself deposits more if its residues can form ZrC", "450 °C": "unlimited growth, with solid ZrN favoured; the precursor by itself deposits more if its residues can form ZrC", "475 to 500 °C": "etching; a dose converts or removes nearly all of the main solid within reach, so the amounts may depend on that assumed depth; the precursor by itself deposits more if its residues can form ZrC", "525 °C": "etching; a dose converts or removes nearly all of the main solid within reach, so the amounts may depend on that assumed depth; the precursor by itself deposits more if its residues can form Zr3N4", "550 °C": "etching; a dose converts or removes nearly all of the main solid within reach, so the amounts may depend on that assumed depth", "575 to 600 °C": "etching; a dose converts or removes nearly all of the main solid within reach, so the amounts may depend on that assumed depth; the precursor by itself deposits more if its residues can form Zr3N4", "625 to 650 °C": "etching; a dose converts or removes nearly all of the main solid within reach, so the amounts may depend on that assumed depth; the precursor by itself deposits more if its residues can form ZrN"}}, "one_simulated_cycle": {"about": "Only the largest amounts are given.", "doses": [{"dose": "Zr(N(CH3)2)4", "gases_given_off_less_taken_up": {"CH3NCH2(g)": 0.68, "H2(g)": 0.57, "Zr(N(CH3)2)4(g)": -0.4, "C2H2(g)": 0.024}, "left_after_its_purge": {"C2H2*": 3.9, "N*": 1.9, "Cl*": 1.3, "Al(N(CH3)2)Cl*": 0.49, "CH2*": 0.46, "Al(N(CH3)2)Cl2*": 0.32}, "change_in_solids": {"ZrAl2(s)": 0.98, "ZrAl3(s)": -0.92, "Zr2Al3(s)": 0.062}}, {"dose": "Al(CH3)2Cl", "gases_given_off_less_taken_up": {"Al(CH3)2Cl(g)": -310000, "Al(CH3)3(g)": 180000, "Al(CH3)Cl2(g)": 180000, "[Al(CH3)2Cl]2(g)": -28000, "AlCl3(g)": 14, "H2(g)": 1.5, "Al(N(CH3)2)(CH3)2(g)": 0.88}, "left_after_its_purge": {"C2H2*": 4.4, "Cl*": 2.2, "N*": 1.9, "AlCl3*": 0.54, "CH2*": 0.27, "C2*": 0.15}, "change_in_solids": {"ZrAl3(s)": 0.82, "ZrAl2(s)": -0.71, "Zr2Al3(s)": -0.059}}, {"dose": "H2", "gases_given_off_less_taken_up": {"H2(g)": -0.47, "C2H2(g)": 0.37, "AlCl3(g)": 0.25, "C2H4(g)": 0.071, "Al(CH3)Cl2(g)": 0.0073}, "left_after_its_purge": {"C2H2*": 3.8, "Cl*": 2.6, "N*": 1.9, "CH2*": 0.79, "AlCl3*": 0.18}, "change_in_solids": {"ZrAl2(s)": -0.15, "ZrAl3(s)": 0.14}}], "atoms_still_piling_up_in_each_cycle": {"H": 0.0062, "C": 0.0058}}, "simulated_window_up_to_400_°C": {"rev-vdW-DF2": "none", "r²SCAN+rVV10": "none", "optB88-vdW": "none", "RPBE": "none", "agreement": "No functional has one.", "rev-vdW-DF2, if every adsorbate crowds every other": "none", "rev-vdW-DF2, if a metal atom can join or leave the film with one halogen, as at a kink": "none"}}